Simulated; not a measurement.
{"material": "amorphous C₆₇H₃₃ at 2.654 g/cm³", "nominal_atomic_percent": {"C": 67.0, "H": 33.0}, "how_its_cells_were_made": "Learned potentials (NEPs) cooled 6 melts of about 129 atoms (starting temperature 4000 K) at 8.8 to 140 K/ps, at the stated density. Of several coolings of each, the amorphous one of lowest energy was annealed by the learned potential PET-MAD. The amorphous ones were 6 from NEP89. VASP, in r²SCAN+rVV10 without spin, then relaxed each glass's atoms at 0 K. Springs hindered gas molecules from forming while it was hot. The density is an input. So fast a quench leaves far more dangling bonds than a real film has, and the composition may really crystallise or unmix.", "cell": "Number 2 of 6. One cell's values scatter about the glass's.", "atoms_in_the_cell": {"C": 88, "H": 44}, "structure": {"method": "A learned potential's quench, last relaxed in r²SCAN+rVV10 by our DFT code.", "cubic_cell_side_angstrom": 8.833, "positions_angstrom": {"C": [[3.17, 7.8, 2.61], [3.18, 2.95, 0.85], [3.85, 2.3, 1.98], [3.94, 8.07, 7.52], [2.41, 4.31, 1.21], [0.37, 8.77, 0.0], [0.02, 4.69, 4.05], [5.32, 3.97, 5.18], [3.45, 4.41, 3.35], [2.67, 3.11, 6.79], [0.32, 2.28, 4.5], [3.3, 5.27, 2.09], [2.87, 7.0, 5.31], [4.72, 8.58, 6.21], [6.18, 2.23, 3.12], [8.15, 6.32, 5.74], [5.25, 2.17, 2.02], [5.2, 1.21, 6.15], [1.12, 5.88, 8.34], [6.93, 5.15, 0.89], [4.7, 5.73, 1.52], [0.35, 7.5, 5.67], [1.21, 3.41, 6.74], [7.57, 2.37, 6.65], [6.27, 2.86, 4.55], [8.76, 5.01, 5.46], [0.33, 3.46, 3.64], [8.44, 5.79, 3.18], [0.9, 4.47, 1.53], [7.94, 6.25, 0.85], [5.75, 1.86, 0.74], [0.25, 1.15, 8.06], [6.77, 6.18, 4.93], [4.36, 4.92, 4.4], [8.26, 8.73, 1.03], [1.78, 7.16, 6.35], [0.28, 2.36, 6.04], [4.11, 0.03, 0.03], [1.29, 6.8, 1.73], [8.55, 6.38, 8.31], [3.71, 8.25, 5.04], [6.07, 5.2, 2.15], [4.75, 5.94, 6.42], [2.55, 0.28, 2.08], [2.98, 1.62, 4.28], [3.85, 5.89, 5.45], [5.98, 5.17, 5.95], [4.95, 1.2, 8.66], [2.42, 6.48, 2.57], [8.17, 1.23, 3.93], [1.74, 5.83, 7.02], [0.51, 2.01, 1.52], [0.72, 1.02, 6.61], [7.33, 1.55, 2.82], [6.84, 7.52, 2.8], [5.56, 8.38, 3.08], [0.22, 3.33, 2.16], [7.63, 1.53, 7.91], [4.62, 1.83, 7.38], [0.73, 1.01, 3.74], [4.26, 7.86, 3.65], [2.71, 0.41, 0.56], [1.24, 4.77, 6.1], [0.22, 5.79, 1.83], [7.93, 1.29, 1.46], [2.26, 0.74, 6.57], [7.63, 6.28, 7.16], [4.72, 5.59, 8.79], [0.99, 2.16, 0.04], [1.76, 8.25, 8.66], [6.92, 6.08, 3.28], [1.35, 4.57, 0.14], [1.85, 6.89, 0.35], [7.52, 0.56, 5.15], [2.46, 1.84, 0.01], [4.71, 6.73, 7.71], [7.15, 2.06, 0.38], [2.88, 0.63, 5.17], [2.38, 8.22, 7.26], [3.01, 1.83, 7.4], [6.71, 5.2, 7.23], [7.37, 7.58, 1.34], [6.61, 1.72, 5.68], [0.77, 3.48, 8.19], [6.06, 4.87, 8.52], [8.62, 8.82, 6.02], [1.45, 1.24, 2.48], [2.95, 1.54, 2.82]], "H": [[7.99, 3.46, 2.05], [4.72, 3.48, 5.92], [3.91, 3.48, 3.06], [5.6, 7.97, 6.13], [2.77, 5.58, 7.23], [1.98, 6.08, 3.47], [8.07, 4.31, 5.89], [0.0, 6.68, 3.63], [5.82, 3.81, 8.58], [3.11, 3.22, 5.82], [5.36, 0.09, 2.17], [2.89, 6.59, 0.35], [5.94, 4.19, 2.52], [1.97, 4.72, 5.31], [6.21, 7.09, 5.03], [1.15, 0.22, 4.31], [6.92, 8.57, 4.84], [7.62, 8.02, 3.36], [4.82, 6.78, 1.71], [4.47, 6.82, 3.78], [3.74, 7.64, 1.73], [7.09, 0.59, 7.72], [7.2, 3.39, 4.44], [7.44, 3.08, 0.46], [3.9, 4.94, 8.52], [2.33, 6.9, 4.42], [4.92, 2.87, 7.44], [5.85, 0.32, 3.76], [4.63, 8.2, 0.7], [7.25, 3.38, 6.9], [5.69, 7.18, 7.86], [7.57, 4.3, 0.96], [0.63, 7.56, 4.61], [0.88, 7.74, 2.06], [3.96, 3.35, 0.23], [2.45, 4.16, 3.68], [6.49, 7.79, 0.71], [7.16, 7.34, 7.16], [4.63, 1.62, 5.33], [3.13, 3.9, 7.37], [8.54, 3.73, 8.17], [8.74, 7.46, 8.19], [5.08, 5.48, 3.84], [2.54, 2.56, 4.54]]}}, "density": {"method": "It's an input.", "g_per_cm3": 2.65}, "pressure": {"method": "The static pressure at that density, in r²SCAN+rVV10 by our DFT code.", "known_error": "It was within 1.5 GPa of VASP's in 19 films. It depends on the quench, and isn't a prediction of a deposited film's stress.", "caution": "Some of these results are doubtful; see the notes after them.", "gpa": 19.6, "notes_on_the_results": {"caution": ["At this density the quenched network is strongly compressed, so the values below aren't those of a film that is free of stress."]}}, "thermal_conductivity": {"method": "Calculated by the harmonic theory of Allen and Feldman, in r²SCAN+rVV10 without spin, by our plane-wave PAW DFT code. That relaxed the cell's atoms again at its volume, to 0.003 eV/Å, and found its force constants by perturbation theory, at 500 eV and the k-point (¼, ¼, ¼). They were interpolated to 4×4×4 wavevectors, with the long-ranged forces of the Born charges. A mode's diffusivity sums its couplings to the others by the heat flux, and we gave that sum's delta function a Gaussian's standard deviation of 2.8 meV, which is four spacings of the lower half of the modes. The modes have Bose–Einstein statistics, and the structure is frozen at every temperature. Anharmonicity, the long free paths of sound waves, any electrons' heat and a film's interfaces are left out.", "known_error": "It failed its check, and can read far too low. For 17 films of silicon nitride, silicon and carbon at room temperature, it gave a median 0.7 of the measured value, and 0.4 to 1.0 for eight in ten. It told them apart no better than one constant does. Hydrogenated silicon came out at a third of the measured value, and a bulk diamond-like carbon at under a tenth. Three carbon films read 0.8 to 1.5 at room temperature, and 0.4 to 0.9 at 100 K.", "cautions": ["Some of these results are doubtful; see the notes after them."], "at_300_k_w_per_m_k": 1.88, "along_x_y_and_z_at_300_k_w_per_m_k": [1.7, 1.67, 2.28], "by_temperature_w_per_m_k": {"100 K": 0.453, "150 K": 0.844, "200 K": 1.23, "250 K": 1.58, "300 K": 1.88, "400 K": 2.35, "500 K": 2.67, "600 K": 2.89}, "notes_on_the_results": {"cautions": ["In this cell, halving or doubling the Gaussian changes the value at 300 K by 18%.", "In this cell, halving or doubling the Gaussian changes the value at 100 K by 50%."]}}, "dielectric_response": {"method": "Perturbation theory in r²SCAN+rVV10 by our DFT code, on a shifted 2×2×2 mesh, with the ions' part from the harmonic modes at Γ. One soft mode can dominate that part in a cell.", "known_error": "These weren't checked against measurements, and defect levels in a quenched cell's gap can inflate them. In 16 cells the electronic constant was a median 7% above that of a method in VASP, and the static one 11%. In this cell, the program warned that the k-points may be too few for this response.", "electronic_dielectric_constant": 7.04, "static_dielectric_constant": 7.44, "mean_born_charges_e": {"C": -0.02, "H": 0.04}}, "run_times": ["r²SCAN+rVV10 relaxation, perturbation theory with a field and Allen–Feldman sums in our DFT code (132 atoms): 451 s on 16 vCPUs (AMD EPYC)."]}